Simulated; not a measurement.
{"formula": "NiAuZn", "space_group": "Cm", "property": "Mössbauer parameters", "of": {"nucleus": "197Au"}, "method": {"name": "r²SCAN", "program": "dft", "known_error": "Those of linear gold(I) were 11 to 38% too small, and those of square-planar gold(III) up to 1.9 mm/s off, most of all where the measured one is near zero."}, "notes": ["Spin–orbit coupling is left out, which can move the gradients at and beside Au. In our tests it moved some heavy elements' by next to nothing, and Bi's in Bi₂Se₃ by over half.", "Where the asymmetry is near 1, the signs and Vzz's axis say little.", "The line was fitted to shifts from −1.47 to +2.45 mm/s, so one outside that range may be further off."], "structure": {"cell": {"a": 8.38, "b": 3.812, "c": 5.4, "beta": 107.11}, "sites": [["Ni", "2a", 0, 0, 0], ["Ni", "2a", 0.3222, 0, 0.1606], ["Au", "2a", 0.3412, 0, 0.6841], ["Au", "2a", 0.6488, 0, 0.3259], ["Zn", "2a", 0.6769, 0, 0.8618], ["Zn", "2a", 0.9809, 0, 0.4696]], "relaxed_in": "r²SCAN", "starting_structure": "a calculated one from the Alexandria database"}, "values": {"sites": {"Au1": {"isomer_shift_mm_per_s": null, "quadrupole_splitting_mm_per_s": 1.59, "Vzz_1e21_V_per_m2": 13.0, "asymmetry": 1.0}, "Au2": {"isomer_shift_mm_per_s": null, "quadrupole_splitting_mm_per_s": 1.08, "Vzz_1e21_V_per_m2": 10.1, "asymmetry": 0.15, "Vzz_axis": "towards a neighbouring Zn"}}}, "ground_state": {"method": "r²SCAN", "program": "dft", "energy_above_hull_meV_per_atom": 41, "magnetic_order": "none"}, "notes_on_the_results": {"notes": ["The parameters are for atoms at rest. Velocities are for the γ ray of 77.3 keV. The splitting has the sign of eQVzz, for the ground level's tabulated quadrupole moment Q of +547 mb (Stone, IAEA, INDC(NDS)-0833, 2021). A site's number counts its element's sites in the structure's order.", "At Au1 the isomer shift comes out as +2.30 mm/s.", "At Au1 the asymmetry is so near 1 that the quadrupole splitting and Vzz have no sign.", "At Au2 the isomer shift comes out as +2.51 mm/s.", "By Löwdin's projections in the DFT code, Au1's d orbitals hold 9.73 electrons, and dxy + dx²−y² − (dxz + dyz)/2 − dz² is −0.01, with z along the axis of Vzz; Au2's d orbitals hold 9.73 electrons, and dxy + dx²−y² − (dxz + dyz)/2 − dz² is −0.01, with z along the axis of Vzz. These counts move charge from anions to cations, so they compare only between sites with like neighbours, and to about 0.03 electron. A positive imbalance makes Vzz more positive, but uneven p orbitals, which aren't counted, often outweigh it.", "The isomer shift is against a source in Pt, from the density at the nucleus by a straight line that is fitted to the measured shifts of 12 sites. It misses those by nearly a fifth of their range, so the shift isn't given as a value."]}, "run_times": {"this_property": ["r²SCAN single point with electric field gradients (6 atoms, 4,500 k-points): 2.2 min on 16 vCPUs (Intel Xeon).", "r²SCAN single point with electric field gradients on a coarser k-mesh as a check (6 atoms, 2,304 k-points): 1.9 min on 4 vCPUs (Intel Xeon).", "r²SCAN single point (6 atoms, 972 k-points): 1.9 min on 4 vCPUs (Intel Xeon).", "Together these used 50 vCPU-minutes."]}}